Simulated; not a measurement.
{"property": "hyperfine couplings of a paramagnetic defect, as ESR and ENDOR would see them", "host": "monoclinic HfO₂", "formula": "HfO2", "defect": "La on a site of Hf next to Nb on a site of Hf", "symbol": "La_Hf–Nb_Hf", "charge": 1, "spin_S": "1/2", "method": "Every coupling is calculated by DFT, and not measured, in the plane-wave PAW program VASP 6.6.1 (a patched build), with the tensors as in Szász, Hornos, Marsman and Gali (Phys. Rev. B 88, 075202). Each is under its method's name: the screened hybrid HSE06; DD-PBE0, an unscreened hybrid with a share of 1/ε∞ = 0.22 of exact exchange (with ε∞ from r²SCAN in our DFT code); the meta-GGA r²SCAN; or the GGA PBEsol. With less exact exchange a trapped carrier tends to spread further. The cell has 144 sites, on r²SCAN's lattice from our DFT code, with the Γ point alone, a cutoff of 400 eV and the PAW files Hf_sv, La_GW, Nb_sv and O. The starting structure and the spin came from an earlier search over sites, shapes and spins, in r²SCAN and HSE06 in our DFT code. HSE06 relaxed it at that spin, aiming at forces under 0.05 eV/Å. Each method was then made self-consistent at that one structure and spin, from HSE06's orbitals. The contact term includes VASP's perturbative term for the core's polarisation at Nb and O, which VASP finds with a GGA's potential in every method. It leaves out the frozen core's polarisation at Hf and La. No quadrupole coupling is given for La and Hf, as the field gradient there depends too much on the PAW file or on spin–orbit coupling. The calculation is scalar-relativistic, with no spin–orbit coupling, and so has no g shift and no orbital term. It has no vibrations either. Nuclear spins, moments and abundances are from EasySpin's table, after Stone (IAEA INDC(NDS)-0658 and 0650).", "lab_check": "For nuclei other than transition-metal guests' own, the method passed its check against 73 measured couplings of 45 centres: HSE06's median error in a coupling's size was 7%, with 65 within 30%. DD-PBE0's was 7%, r²SCAN's 10% and PBEsol's 19%. HSE06's median error in 16 measured quadrupole couplings' sizes was 8%, and 58 of 71 centres had the point group of their source's model. Signs weren't checked, and many of the measured values were read from abstracts or from others' tables. Another 8 measured centres have no finished calculation.", "known_error": "In tests in HSE06 on a few centres, the largest coupling of the atom with the most spin changed by up to 7% in a cell twice as large (5 centres, in SiC, AlN, Si₃N₄ and HfO₂), by up to 3% with a higher cutoff and finer grids (9 centres), and by under 1% when relaxed further (10). In the first two of those tests, weaker couplings changed by up to 11% and 6%. All of those were at the Γ point. For five more centres in smaller cells of InGaZnO₄, In₂O₃ and ZnO, three of them at a mean-value point, the higher cutoff and finer grids changed none by over 4%. In narrower gaps the spin reaches further, and the errors are larger: for Se⁺ in Si, in PBEsol, 512 sites on a mesh changed the nearest Si's coupling by about 20%, and a weaker one by over a factor of two. Each PAW file was tested on a few small radicals or free ions, against all-electron X2C in PySCF in the same functional, with the coupling's operator by our own code. Each isotope below has VASP's error in a for the worst test with s-like spin, and for the worst with pure p or d spin, whose a comes from polarisation alone, where there was such a test. Those errors are percentages of the all-electron HSE06 value, and a positive one lies on the side away from zero. With p or d spin, much of r²SCAN's and PBEsol's difference from HSE06 in a is this error in the core's treatment, so b and the atoms' spins compare the functionals more fairly. The field gradients weren't tested in that way. Quadrupole couplings of B, Zn, Ga, Ge and In may be somewhat off. Searching 61 defects again, with three times the random moves, found a lower state at 7 of their 183 stable charges (4%).", "definitions": "Couplings are for H = S·A·I, with the state's whole spin S, and include the sign of the isotope's magnetic moment. The isotropic part a is the contact term. The axial part b is half of the dipolar principal value of largest size, so an axial tensor has a + 2b along its axis and a − b across it. At g = 2, 28.0 MHz splits a line by 1 mT. Vzz is the electric field gradient's principal value of largest size, and η is |Vxx − Vyy|/|Vzz|. In the methods other than HSE06, b and Vzz are from the principal values whose axes lie nearest to HSE06's. An atom's spin is the net spin, in electrons, of all the space that is nearer to it than to any other atom, so a vacancy's is shared among its neighbours. The parts by angular momentum are those within its PAW sphere, which misses much of a diffuse orbital and can take in some of a neighbour's. Places are in Å from the defect's middle. They and the axes are in the Cartesian frame of the primitive cell below. A small v is a vacancy.", "structure_in_HSE06": {"in_words": "One La lies on a 7-fold site of Hf, with 7 O at 2.30 to 2.42 Å. One Nb lies on a 7-fold site of Hf, with 7 O at 1.87 to 2.27 Å. Those two atoms are 3.97 Å apart.", "atoms_as_element_x_y_z_spin": ["La -1.39 -1.40 0.20 0.02", "Nb 1.39 1.40 -0.20 0.00", "O -0.18 0.43 -0.50 0.00", "O 0.27 2.82 0.47 0.00", "O 2.92 2.42 -1.13 0.00", "O 2.03 -0.02 1.17 0.00", "O 0.71 1.98 -2.09 0.00", "O 2.51 2.39 1.43 0.00", "O 2.45 -0.21 -1.40 0.00", "O -2.30 -2.89 -1.31 0.00", "O 0.70 -2.37 0.63 0.47", "O -0.70 -0.61 2.30 0.01", "O -2.70 -2.95 1.49 0.00", "O -2.64 -0.17 -1.48 0.01", "O -3.13 -0.11 1.29 0.01", "O 2.57 -2.73 1.50 0.47"]}, "spin_on_all_atoms_by_element": {"HSE06": {"Hf": -0.03, "La": 0.02, "Nb": 0.0, "O": 1.01}, "DD-PBE0": {"Hf": -0.03, "La": 0.02, "Nb": 0.0, "O": 1.0}, "r²SCAN": {"Hf": -0.03, "La": 0.02, "Nb": 0.0, "O": 1.0}, "PBEsol": {"Hf": -0.02, "La": 0.03, "Nb": 0.0, "O": 0.99}}, "isotopes": {"¹³⁹La": {"I": "7/2", "γ/2π_MHz/T": 6.061, "Q_barn": 0.2, "natural_abundance_percent": 99.91, "tests_on_radicals": {"with pure d spin": "none", "with s-like spin": {"all_electron_a_in_HSE06_MHz": 2920, "VASP's_error_percent": {"HSE06": -8, "r²SCAN": -11, "PBEsol": -17}}, "VASP's_error_in_b_in_HSE06_percent": -2}}, "⁹³Nb": {"I": "9/2", "γ/2π_MHz/T": 10.452, "Q_barn": -0.32, "natural_abundance_percent": 100.0, "tests_on_radicals": {"with pure d spin": {"all_electron_a_in_HSE06_MHz": -672, "VASP's_error_percent": {"HSE06": -18, "r²SCAN": -32, "PBEsol": -20}}}}, "¹⁷O": {"I": "5/2", "γ/2π_MHz/T": -5.774, "Q_barn": -0.0256, "natural_abundance_percent": 0.038, "tests_on_radicals": {"with s-like spin": {"all_electron_a_in_HSE06_MHz": -275, "VASP's_error_percent": {"HSE06": 3, "r²SCAN": 15, "PBEsol": 6}}, "with pure p spin": {"all_electron_a_in_HSE06_MHz": -58.8, "VASP's_error_percent": {"HSE06": 5, "r²SCAN": 69, "PBEsol": 19}}, "VASP's_error_in_b_in_HSE06_percent": 2}}, "¹⁷⁷Hf": {"I": "7/2", "γ/2π_MHz/T": 1.728, "Q_barn": 3.37, "natural_abundance_percent": 18.6, "tests_on_radicals": {"with pure d spin": "none", "with s-like spin": {"all_electron_a_in_HSE06_MHz": 511, "VASP's_error_percent": {"HSE06": 10, "r²SCAN": 10, "PBEsol": 12}}, "VASP's_error_in_b_in_HSE06_percent": -7}}}, "about_the_shells": "No symmetry was imposed on the runs. The approximate point group has those of the crystal's operations that keep the nearby atoms within 0.07 Å (0.2 Å in a flexible network, if its bonds match), and the main spins and their couplings within 15%, in HSE06 or on a mesh if one was run. Spins and tensors are averaged over it, since the supercell and its k-point often have less symmetry than the defect. Where they split like nuclei by more than that, the group found is too low. A shell is the nuclei of one element that lie about as far from the defect's middle and whose principal values match within about 5% of the largest, by symmetry or by chance. Its values are their mean, and its place, neighbours and axis are those of one of them. Only the defect's own atoms, those with the most spin and the most strongly coupled are given, and none that lies nearly as close to the defect's image in the next cell. The values are for one frozen structure, whose spin can be gathered on fewer atoms than ESR finds. A real centre that hops or tunnels between like distortions shows their average, and one on another of the host's sites may differ.", "approximate_point_group": "C1", "shells": [{"nucleus": "¹³⁹La", "count": 1, "role": "the defect's own", "place_Å": "-1.39 -1.40 0.20", "from_the_nearest_atom_with_the_most_spin_Å": 4.38, "neighbours": "7 O at 2.30 to 2.42 Å", "spin_on_each_atom": {"HSE06": 0.023, "DD-PBE0": 0.023, "r²SCAN": 0.025, "PBEsol": 0.027}, "spin_in_its_sphere_in_HSE06": {"s": 0.003, "p": 0.015, "d": 0.003, "f": 0.003}, "isotropic_a_MHz": {"HSE06": 120, "DD-PBE0": 119, "r²SCAN": 135, "PBEsol": 92.3}, "axial_b_MHz": {"HSE06": 38.5, "DD-PBE0": 39.0, "r²SCAN": 42.6, "PBEsol": 46.0}, "principal_values_in_HSE06_MHz": [197, 82.1, 81.4], "axis_of_b_in_HSE06": "0.85 -0.48 0.20"}, {"nucleus": "⁹³Nb", "count": 1, "role": "the defect's own", "place_Å": "1.39 1.40 -0.20", "from_the_nearest_atom_with_the_most_spin_Å": 4.62, "neighbours": "7 O at 1.87 to 2.27 Å", "spin_on_each_atom": {"HSE06": 0.0, "DD-PBE0": 0.0, "r²SCAN": 0.0, "PBEsol": 0.0}, "isotropic_a_MHz": {"HSE06": -0.38, "DD-PBE0": -0.12, "r²SCAN": -0.38, "PBEsol": -0.49}, "core's_part_of_a_in_HSE06_MHz": 0.0, "axial_b_MHz": {"HSE06": 0.21, "DD-PBE0": 0.2, "r²SCAN": 0.19, "PBEsol": 0.17}, "principal_values_in_HSE06_MHz": [-0.67, -0.5, 0.03], "axis_of_b_in_HSE06": "0.07 0.95 -0.29", "quadrupole_coupling_eQVzz/h_MHz": {"HSE06": 73.5, "DD-PBE0": 73.4, "r²SCAN": 72.5, "PBEsol": 72.7}, "η_in_HSE06": 0.92}, {"nucleus": "¹⁷O", "count": 1, "role": "the one with the most spin in HSE06", "place_Å": "2.57 -2.73 1.50", "neighbours": "1 O at 2.09 Å and 4 Hf at 2.20 to 2.50 Å", "spin_on_each_atom": {"HSE06": 0.474, "DD-PBE0": 0.47, "r²SCAN": 0.446, "PBEsol": 0.409}, "spin_in_its_sphere_in_HSE06": {"s": 0.012, "p": 0.407}, "isotropic_a_MHz": {"HSE06": -74.6, "DD-PBE0": -71.3, "r²SCAN": -94.4, "PBEsol": -52.0}, "core's_part_of_a_in_HSE06_MHz": 66.4, "axial_b_MHz": {"HSE06": -77.3, "DD-PBE0": -76.7, "r²SCAN": -72.8, "PBEsol": -64.5}, "principal_values_in_HSE06_MHz": [-229, 3.24, 2.2], "axis_of_b_in_HSE06": "0.89 -0.01 0.46", "quadrupole_coupling_eQVzz/h_MHz": {"HSE06": -7.34, "DD-PBE0": -7.26, "r²SCAN": -6.66, "PBEsol": -5.76}, "η_in_HSE06": 0.05}, {"nucleus": "¹⁷O", "count": 1, "place_Å": "0.70 -2.37 0.63", "from_the_nearest_atom_with_the_most_spin_Å": 2.09, "neighbours": "2 Hf at 2.04 to 2.09 Å, 1 O at 2.09 Å and 1 La at 2.35 Å", "spin_on_each_atom": {"HSE06": 0.468, "DD-PBE0": 0.464, "r²SCAN": 0.444, "PBEsol": 0.407}, "spin_in_its_sphere_in_HSE06": {"s": 0.01, "p": 0.409}, "isotropic_a_MHz": {"HSE06": -57.9, "DD-PBE0": -54.5, "r²SCAN": -77.5, "PBEsol": -37.0}, "core's_part_of_a_in_HSE06_MHz": 66.9, "axial_b_MHz": {"HSE06": -77.9, "DD-PBE0": -77.2, "r²SCAN": -74.2, "PBEsol": -65.5}, "principal_values_in_HSE06_MHz": [-214, 20.7, 19.3], "axis_of_b_in_HSE06": "0.91 -0.17 0.37", "quadrupole_coupling_eQVzz/h_MHz": {"HSE06": -7.7, "DD-PBE0": -7.61, "r²SCAN": -7.0, "PBEsol": -6.08}, "η_in_HSE06": 0.34}, {"nucleus": "¹⁷⁷Hf", "count": 1, "place_Å": "0.97 -1.68 2.59", "from_the_nearest_atom_with_the_most_spin_Å": 2.2, "neighbours": "7 O at 2.00 to 2.42 Å", "spin_on_each_atom": {"HSE06": -0.014, "DD-PBE0": -0.013, "r²SCAN": -0.012, "PBEsol": -0.009}, "spin_in_its_sphere_in_HSE06": {"s": -0.001, "d": -0.014}, "isotropic_a_MHz": {"HSE06": -24.9, "DD-PBE0": -23.9, "r²SCAN": -21.1, "PBEsol": -16.2}, "axial_b_MHz": {"HSE06": -1.02, "DD-PBE0": -1.0, "r²SCAN": -0.99, "PBEsol": -0.94}, "principal_values_in_HSE06_MHz": [-26.9, -24.9, -22.9]}, {"nucleus": "¹⁷⁷Hf", "count": 1, "place_Å": "1.43 -4.02 -0.33", "from_the_nearest_atom_with_the_most_spin_Å": 2.5, "neighbours": "7 O at 2.02 to 2.50 Å", "spin_on_each_atom": {"HSE06": -0.014, "DD-PBE0": -0.013, "r²SCAN": -0.012, "PBEsol": -0.009}, "spin_in_its_sphere_in_HSE06": {"s": -0.001, "p": -0.001, "d": -0.013}, "isotropic_a_MHz": {"HSE06": -21.7, "DD-PBE0": -20.8, "r²SCAN": -18.3, "PBEsol": -14.0}, "axial_b_MHz": {"HSE06": -0.94, "DD-PBE0": -0.91, "r²SCAN": -0.8, "PBEsol": -0.65}, "principal_values_in_HSE06_MHz": [-23.6, -21.2, -20.4], "axis_of_b_in_HSE06": "0.33 0.51 0.79"}, {"nucleus": "¹⁷⁷Hf", "count": 1, "place_Å": "3.58 -1.24 0.21", "from_the_nearest_atom_with_the_most_spin_Å": 2.22, "neighbours": "7 O at 2.02 to 2.22 Å", "spin_on_each_atom": {"HSE06": -0.005, "DD-PBE0": -0.004, "r²SCAN": -0.004, "PBEsol": -0.003}, "spin_in_its_sphere_in_HSE06": {"d": -0.004}, "isotropic_a_MHz": {"HSE06": -7.76, "DD-PBE0": -7.55, "r²SCAN": -8.04, "PBEsol": -7.08}, "axial_b_MHz": {"HSE06": -0.37, "DD-PBE0": -0.35, "r²SCAN": -0.39, "PBEsol": -0.28}, "principal_values_in_HSE06_MHz": [-8.5, -7.47, -7.32], "axis_of_b_in_HSE06": "0.55 0.66 -0.50"}, {"nucleus": "¹⁷⁷Hf", "count": 1, "place_Å": "3.18 -4.34 2.88", "from_the_nearest_atom_with_the_most_spin_Å": 2.21, "neighbours": "7 O at 2.03 to 2.28 Å", "spin_on_each_atom": {"HSE06": 0.004, "DD-PBE0": 0.004, "r²SCAN": 0.004, "PBEsol": 0.005}, "spin_in_its_sphere_in_HSE06": {"p": 0.001, "d": 0.002}, "isotropic_a_MHz": {"HSE06": 2.2, "DD-PBE0": 2.2, "r²SCAN": -0.06, "PBEsol": -0.4}, "axial_b_MHz": {"HSE06": 2.81, "DD-PBE0": 2.85, "r²SCAN": 2.82, "PBEsol": 3.01}, "principal_values_in_HSE06_MHz": [7.83, -0.66, -0.56], "axis_of_b_in_HSE06": "0.07 -0.68 0.73"}], "agreement_between_methods": {"about": "Each is against HSE06. The overlap is 1 − Σ|s − s′|/Σ(|s| + |s′|) over all atoms, and is 1 where their spins are the same. The counts and the mean are over the shells above that have a principal value of 5 MHz or more in HSE06, and the mean is of the changes' sizes, in the principal value whose axis lies nearest to that of HSE06's largest. DD-PBE0 has nearly HSE06's share of exact exchange in this host, so their agreement is little test.", "DD-PBE0": {"overlap_of_the_atoms'_spins": 0.99, "shells_with_the_same_sign_of_a": "7 of 7", "same_strongest_shell": true, "mean_change_in_the_largest_principal_value_percent": 2}, "r²SCAN": {"overlap_of_the_atoms'_spins": 0.95, "shells_with_the_same_sign_of_a": "6 of 7", "same_strongest_shell": true, "mean_change_in_the_largest_principal_value_percent": 12}, "PBEsol": {"overlap_of_the_atoms'_spins": 0.88, "shells_with_the_same_sign_of_a": "6 of 7", "same_strongest_shell": false, "mean_change_in_the_largest_principal_value_percent": 22}}, "host_crystal": {"space_group": "P2_1/c", "primitive_cell_Å": ["5.1136 0.0000 -0.0068", "0.0000 5.1816 0.0000", "-0.8647 0.0000 5.2237"], "supercell_matrix": [[-1, 2, -1], [1, 2, 1], [2, -1, -1]], "nearest_image_Å": 12.4}, "run_times": ["a rough start in PBEsol or PBEsol+U, an HSE06 relaxation, and the couplings in HSE06 and then in the three other methods, in VASP (144 atoms): 10,908 s on 16 vCPUs (AMD EPYC)."]}